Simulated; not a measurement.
{"title": "H• breaking the Si–Si dimer bond of (*Si)₂(*SiH)SiH, on Si(100)-(2×1), with one H on each dimer atom", "sort": "a radical's attack on a dimer bond", "process": "chemical etching, by neutral molecules or atoms in a vacuum, with no ions, light or solvent", "equation": "(*Si)₂(*SiH)SiH + H(g) → (*Si)₂SiH₂ + *SiH•", "notation": "A star marks an atom that is bound to the rest of the solid, a dot a dangling bond, and (g) one molecule or atom in the gas.", "surface": "Si(100)-(2×1), with one H on each dimer atom.", "molecules": ["H, hydrogen atom"], "series": [{"series": "A radical breaks one of a surface atom's bonds (the etchant: H; the surface: Si(100)-(2×1), with one H on each dimer atom; the site: 1; the atom's end groups: H; the atom's bonds to the solid: 3; the atom that the radical attacks: the reacting one; the kind of bond: one to the solid)", "what_changes": "the bond", "here": "to *SiH (a dimer bond)"}, {"series": "A radical breaks one of a surface atom's bonds (the etchant: H; the surface: Si(100)-(2×1), with one H on each dimer atom; the site: 1; the bond: to *SiH (a dimer bond); the atom's end groups: H; the atom's bonds to the solid: 3; the atom that the radical attacks: the reacting one)", "what_changes": "the reacting element", "here": "Si"}, {"series": "A radical breaks one of a surface atom's bonds (the etchant: H; the surface: Si(100)-(2×1), with one H on each dimer atom; the site: 1; the atom's end groups: H; the atom's bonds to the solid: 3; the atom that the radical attacks: the reacting one; the kind of bond: one to the solid)", "what_changes": "the atom's replaced neighbours, and where an atom has unlike bonds the one that breaks", "here": "none, bond to *SiH (a dimer bond)"}, {"series": "A radical breaks one of a surface atom's bonds (the etchant: H; the surface: Si(100)-(2×1), with one H on each dimer atom; the site: 1; the bond: to *SiH (a dimer bond); the atom's end groups: H; the atom's bonds to the solid: 3; the atom that the radical attacks: the reacting one)", "what_changes": "the O atoms in its back bonds", "here": "0"}, {"series": "A radical breaks one of a surface atom's bonds (the etchant: H; the surface: Si(100)-(2×1), with one H on each dimer atom; the site: 1; the bond: to *SiH (a dimer bond); the atom's end groups: H; the atom's bonds to the solid: 3; the atom that the radical attacks: the reacting one)", "what_changes": "the dopant", "here": "none"}, {"series": "A radical breaks one of a surface atom's bonds (the etchant: H; the surface: Si(100)-(2×1), with one H on each dimer atom; the site: 1; the bond: to *SiH (a dimer bond); the atom's end groups: H; the atom's bonds to the solid: 3; the atom that the radical attacks: the reacting one)", "what_changes": "the strain, in %", "here": "0"}, {"series": "A radical breaks one of a surface atom's bonds (the etchant: H; the atom's end groups: H; the atom's bonds to the solid: 3; the atom that the radical attacks: the reacting one; the kind of bond: one to the solid)", "what_changes": "the surface and its site, and where an atom has unlike bonds the one that breaks", "here": "Si(100)-(2×1), with one H on each dimer atom; site 1; (*Si)₂(*SiH)SiH; bond to *SiH (a dimer bond)"}, {"series": "A radical breaks one of a surface atom's bonds (the etchant: H; the surface: Si(100)-(2×1), with one H on each dimer atom; the site: 1; the atom's end groups at first: H; the atom that the radical attacks: the reacting one; the kind of bond: one to the solid; the earlier steps' gas: H₂)", "what_changes": "the number of earlier steps on that atom, and where an atom has unlike bonds the one that breaks", "here": "0, (*Si)₂(*SiH)SiH, bond to *SiH (a dimer bond)"}], "method": {"slab": "The slab was cut from the bulk crystal, with 7 atomic layers and an H-capped back. The lowest 2 layers and their H are held. For this record DFT relaxed all but the 32 held atoms of the slab's 80 (Si₅₆H₂₄), in a periodic cell of 10.87 by 10.87 Å at 90° (1.18 nm²) that is 25 Å high.", "dft": "Plane-wave PAW DFT, with a cutoff of 510 eV (around which the plane waves fade out), a 2×2 mesh of k-points shifted from Γ by 0.5 and 0.5 of a step, Gaussian smearing of 0.01 eV and a dipole correction. Each gas is one molecule in a box, at the same cutoff. Structures were converged on r²SCAN+rVV10's own forces, to 0.03 eV/Å unless a doubt says otherwise, by our optimiser, in which a learned potential only chooses the next point. Each energy is then a single point with a search for lower electronic states, magnetic ones included. The values in HSE06-D3(BJ), rev-vdW-DF2, RPBE and ωB97M-V are such single points on r²SCAN+rVV10's structures, and not those methods' own minima or saddles. RPBE has no dispersion term, so can put a state that dispersion binds, as it does a large adsorbed molecule, far too high.", "search": "Paths were searched with the potential PET-MAD (PET-MAD-S 1.6, learned from r²SCAN without spin), with D3(BJ) added. From 1 choice of reacting atoms it relaxed 80 poses with the bonds half made, tried to climb from 3 of them to saddles, and drove the bonds from 10 other starts, and found 5 paths, repeats included. The lowest paths, if any, were then tried in DFT. A lower path, or another reaction altogether, may exist. Any barrier between the gas and the path's start wasn't searched for in DFT. Beside those counts, a second search from 23 new starts, with another learned potential, offered DFT no further path. Paths that begin after some other reaction were refused. The lowest product was also sought by a second search, from new starts. Products with no other broken bond were also sought from every side of the bond. The searches for paths gave DFT none of this step. In a further try DFT led the etchant to the bond along 5 open lines, which PET-MAD had helped to choose. On a line, one of the etchant's atoms was held near points 0.2 Å apart while the rest relaxed roughly, and was then let go. Saddles were sought freely from the humps of any line that ended as asked. Of 5 starts, 3 gave the step's new bonds with no other change, and 2 took the etchant to another atom or bond. The path that is given came from that try.", "clusters": "A value “on a cluster” is the slab's in ωB97M-V, plus the named method's less ωB97M-V's on H15Si9, which is cut from each structure around the reacting atoms, with H on its 12 cut bonds. A gas is its own cluster. Those runs are the DFT code's, all-electron and scalar-relativistic, with the functionals in x2c-TZVPPall with added diffuse functions, and with no counterpoise correction. CCSD(T) is on restricted Hartree–Fock orbitals, with a frozen core and frozen natural orbitals, in x2c-TZVPPall, and MP2 adds the step to x2c-QZVPPall with diffuse functions, without extrapolating. Whatever the cluster leaves out, such as most of a molecule's binding by dispersion, stays the hybrid's. As a test of the cut, the change from r²SCAN+rVV10 to ωB97M-V in the reaction energy differs by 0.01 eV between cluster and slab, or 1% of that value.", "zero_point_terms": "They are harmonic, from the vibrations of 9 atoms at and around the reacting bonds, with all the others held.", "warnings": "The optimiser's points go through the program's interface for dynamics, which can warn of a trajectory's energy whenever the search jumps to an unrelated structure. A real change of electronic state at a given structure shows against its single point, and is then listed as a doubt."}, "known_errors": ["For five abstractions of H from silanes and germane by H or Br atoms in the gas, whose measured activation energies are 0.03 to 0.22 eV, r²SCAN+rVV10 and HSE06-D3(BJ) gave no barrier, and CCSD(T) on r²SCAN+rVV10's paths was 67% too low, so all missed our mark. The highest step of one atom's removal didn't predict the measured activation energies of eight whole etches of Si and SiO₂, and missed our mark. Three of those, all by halogens or their atoms, had a stage for which no path to a stable product was found, and the other five were off by 0.8 eV on average (about 80%).", "In a random 44 steps with a whole barrier, a harder search from another seed moved that by a mean 0.04 eV (3%), and lowered no highest saddle by over 0.05 eV, but in two it found only a barrier 0.3 or 0.5 eV (5 or 48%) higher. Of eight with a partial or stray path, it lowered one by 1.05 eV (75% of those barriers' mean). Of 11 with no barrier, it gave a saddle in one. ", "Energies are electronic ones, extrapolated to no smearing, with no zero-point, thermal or entropy terms and no spin–orbit coupling. They hold for this slab and coverage, and the slab's size wasn't varied for this case."], "doubts": ["Semilocal DFT spreads an unpaired electron too widely, which usually lowers a radical's barriers, and can remove them.", "This is the flat monohydride, whereas a wafer that was last cleaned in HF is rougher and richer in H."], "reacting_bonds": {"mechanism_searched": "The radical binds to the reacting Si atom, and the bond parts. An attack on the bond's other atom is another step.", "site_and_mechanism": "directly", "bonds_to_form": ["Si49–H81"], "bonds_to_break": ["Si49–Si52"]}, "outcome": "No barrier was found along this path. DFT followed it to the reacted state. It starts 0.06 eV below the reactants apart, with the gas's nearest atom 2.4 Å from one of the surface's. The etchant was led in along one line, and was let go 1.7 Å from the atom at which it was aimed. From any point to a later one the energy rose by no more than 0.01 eV. A free etchant may well be drawn to another atom first.", "values": [{"quantity": "barrier from the path's start to its end", "definition": "No saddle was found, in r²SCAN+rVV10. The other methods didn't test that.", "eV": {"r²SCAN+rVV10": 0.0}}, {"quantity": "reaction energy", "definition": "The energy of the path's end less that of the reactants apart. It's negative where the step releases energy. The product is the minimum in which this path ends, and may not be the lowest.", "eV": {"r²SCAN+rVV10": -1.31, "CCSD(T) on a cluster": -1.24, "HSE06-D3(BJ)": -1.24, "rev-vdW-DF2": -1.36, "RPBE": -1.08, "ωB97M-V": -1.25}, "agreement": "The slab's 4 methods with dispersion agree on the sign, and span 0.12 eV, or 9% of r²SCAN+rVV10's value. RPBE, without dispersion, has the same sign as r²SCAN+rVV10.", "zero_point_term_to_add_eV": {"r²SCAN+rVV10": 0.17}}], "notes": ["A separate search over sites and conformers found no product of this equation alone that lies more than 0.05 eV below this path's."], "states": {"about": "All of these are r²SCAN+rVV10's, unless a key names another method. An atom's number is its place in the cell, and a bonded neighbour is any atom within about 1.3 times the sum of the covalent radii, which at a saddle can be a mere contact. Energies count from the surface before the step, with any arriving gas far away. Stiff vibrations are the harmonic ones above 1300 cm⁻¹, of the atoms around the reacting bonds alone. Bader's charges are left out where their basins were doubtful, and on a slab with covalent bonds between like atoms, where their signs can mislead. Löwdin's are on another scale, and are too positive by the electrons that their orbitals miss, as their mean shows. Atoms' moments are Hirshfeld's. A slab's gap and edges are those of the whole thin slab at its k-points, surface states and underside included, so they aren't the material's own. Those points omit Γ, so they can overstate even the slab's gap, and serve only to compare states. The dipole is the whole cell's, and is positive where its positive end is on top.", "in_order": [{"state": "the surface before the step", "is": "a minimum", "lengths_Å": {"Si49–Si52": 2.41}, "stiff_vibrations_per_cm": [2154, 2161], "bonded_neighbours_Å": {"Si49": "H73 1.49, Si41 2.36, Si48 2.36, Si52 2.41", "Si52": "H76 1.49, Si43 2.36, Si44 2.36, Si49 2.41"}, "loewdin_charges_e": {"Si49": 0.15, "Si52": 0.15, "mean of all atoms": 0.04}, "gap_eV": {"r²SCAN+rVV10": 1.69, "HSE06-D3(BJ)": 2.12}, "band_edges_from_the_vacuum_eV": {"r²SCAN+rVV10": {"highest_filled": -5.24, "lowest_empty": -3.56}, "HSE06-D3(BJ)": {"highest_filled": -5.49, "lowest_empty": -3.37}}, "dipole_e_Å": 0.04}, {"state": "the arriving gas", "is": "an atom of H", "bonded_neighbours_Å": {"H81": "none"}, "loewdin_charges_e": {"H81": 0.0, "mean of all atoms": 0.0}, "moments_muB": {"molecule": 1.0, "H81": 1.0}}, {"state": "the path's start", "is": "no minimum, but the outer end of the line along which the etchant was led", "energy_eV": -0.06, "lengths_Å": {"Si49–H81": 3.64, "Si49–Si52": 2.41}}, {"state": "the path's end", "is": "a minimum", "energy_eV": -1.31, "lengths_Å": {"Si49–H81": 1.5, "Si49–Si52": 3.88}, "stiff_vibrations_per_cm": [2149, 2150, 2171], "bonded_neighbours_Å": {"Si49": "H73 1.49, H81 1.50, Si41 2.35, Si48 2.35", "Si52": "H76 1.49, Si43 2.32, Si44 2.32", "H81": "Si49 1.50"}, "loewdin_charges_e": {"Si49": 0.27, "Si52": 0.13, "H81": -0.07, "mean of all atoms": 0.04}, "moments_muB": {"cell": 1.0, "Si52": 0.61}, "gap_eV": {"r²SCAN+rVV10": 1.35, "HSE06-D3(BJ)": 1.7}, "dipole_e_Å": 0.04}]}, "structures": {"about": "Positions in Å of the reacting groups and the atoms that hold them, with the vacuum along +z. The minima and saddles are r²SCAN+rVV10's. The slab is periodic in its plane, so two bonded atoms may be printed a cell apart.", "the path's start": "Si41 4.15 6.72 13.72; Si43 4.00 1.44 13.72; Si44 6.72 4.15 13.73; Si48 1.44 4.00 13.72; Si49 3.23 4.93 14.95; Si52 4.93 3.22 14.95; H73 2.85 5.31 16.34; H76 5.31 2.84 16.34; H81 0.76 5.74 17.50", "the path's end": "Si41 4.13 6.75 13.73; Si43 4.02 1.39 13.73; Si44 6.76 4.14 13.73; Si48 1.40 4.03 13.73; Si49 2.66 5.50 15.07; Si52 5.40 2.75 14.99; H73 3.35 4.80 16.19; H76 6.13 2.02 16.08; H81 1.69 6.46 15.68"}, "run_times": ["search for the step's paths with the learned potential PET-MAD and D3(BJ), 2 runs (81 atoms): 1,216 to 1,812 s each on 16 vCPUs (AMD EPYC).", "starts for a second search with the learned potential PET-MAD and D3(BJ), 2 runs (81 atoms): 123 to 150 s each on 8 vCPUs (AMD EPYC).", "searches for saddles and their ends with a learned potential, and not DFT, 2 runs (81 atoms): 35 to 67 s each on one shared H100.", "r²SCAN+rVV10 relaxation, with the learned potential PET-MAD choosing the steps, 6 runs (80 to 81 atoms): 22 to 309 s each on 16 vCPUs (AMD EPYC).", "r²SCAN+rVV10 single point, with a search for lower electronic states, 8 runs (80 to 81 atoms): 38 to 243 s each on 16 vCPUs (AMD EPYC, Intel Xeon).", "r²SCAN+rVV10 relaxation of a molecule in the DFT code, with the learned potential PET-MAD choosing the steps (1 atoms): 36 s on 8 vCPUs (AMD EPYC).", "r²SCAN+rVV10 single point of a molecule in the DFT code, with a search for lower electronic states (1 atoms): 39 s on 8 vCPUs (AMD EPYC).", "r²SCAN+rVV10 search for saddles and their ends in the DFT code, with the learned potential PET-MAD choosing the steps (81 atoms): 2,372 s on 16 vCPUs (Intel Xeon).", "search for the lowest product with the learned potential PET-MAD and D3(BJ), 2 runs (81 atoms): 184 to 218 s each on 16 vCPUs (AMD EPYC).", "rev-vdW-DF2 single point of a molecule in the DFT code, with a search for lower electronic states (1 atoms): 11 s on 8 vCPUs (AMD EPYC).", "RPBE single point of a molecule in the DFT code, with a search for lower electronic states (1 atoms): 8 s on 8 vCPUs (AMD EPYC).", "HSE06-D3(BJ) single point of a molecule in the DFT code, with a search for lower electronic states (1 atoms): 8 s on 8 vCPUs (AMD EPYC).", "ωB97M-V single point of a molecule in the DFT code, with a search for lower electronic states (1 atoms): 20 s on 8 vCPUs (AMD EPYC).", "rev-vdW-DF2 single point, with a search for lower electronic states, 5 runs (80 to 81 atoms): 26 to 136 s each on 16 vCPUs (AMD EPYC, Intel Xeon).", "RPBE single point, with a search for lower electronic states, 5 runs (80 to 81 atoms): 30 to 103 s each on 16 vCPUs (AMD EPYC, Intel Xeon).", "HSE06-D3(BJ) single point, with a search for lower electronic states, 3 runs (80 to 81 atoms): 14 to 15 s each on one H200.", "ωB97M-V single point, with a search for lower electronic states (80 atoms): 29 s on one H200.", "HSE06-D3(BJ) single point, with a search for lower electronic states (81 atoms): 14 s on one H100.", "ωB97M-V single point, with a search for lower electronic states (81 atoms): 35 s on one H100.", "r²SCAN+rVV10 force constants by finite differences in the DFT code, 5 runs (80 to 81 atoms): 256 to 1,670 s each on 16 vCPUs (AMD EPYC, Intel Xeon).", "r²SCAN+rVV10 force constants by finite differences in the DFT code (1 atoms): 29 s on 8 vCPUs (AMD EPYC).", "search for open lines to the bond with the learned potential PET-MAD and D3(BJ) (81 atoms): 244 s on 16 vCPUs (AMD EPYC).", "r²SCAN+rVV10 search for a direct attack in the DFT code, with the learned potential PET-MAD choosing the steps, 5 runs (81 atoms): 340 to 1,033 s each on 16 vCPUs (AMD EPYC, Intel Xeon).", "first guesses at the step's saddles with the learned potential PET-MAD and D3(BJ) (81 atoms): 169 s on 16 vCPUs (AMD EPYC).", "relaxations with a learned potential, and not DFT (81 atoms): 6 s on one shared H100.", "checks of the proposed structures with the learned potential PET-MAD and D3(BJ) (81 atoms): 15 s on 8 vCPUs (AMD EPYC).", "search for an intact product with the learned potential PET-MAD and D3(BJ) (81 atoms): 338 s on 16 vCPUs (AMD EPYC).", "HSE06-D3(BJ) single point, with a search for lower electronic states (81 atoms): 266 s on 16 vCPUs (AMD EPYC).", "ωB97M-V single point, with a search for lower electronic states (81 atoms): 815 s on 16 vCPUs (Intel Xeon).", "single points of a molecule or a capped cluster in HSE06-D3(BJ), ωB97M-V, r²SCAN+rVV10, in a triple-zeta basis, in the DFT code, 3 runs (1 to 24 atoms): 4 to 86 s each on 8 vCPUs (AMD EPYC, Intel Xeon).", "CCSD(T) of a molecule or a capped cluster in a triple-zeta basis, with MP2 in a quadruple-zeta one, in the DFT code, 2 runs (23 to 24 atoms): 119 to 417 s each on 32 vCPUs (Intel Xeon).", "CCSD(T) of a molecule or a capped cluster in a triple-zeta basis, with MP2 in a quadruple-zeta one, in the DFT code (1 atoms): 3 s on 8 vCPUs (AMD EPYC)."]}